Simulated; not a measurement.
{"formula": "La2CuAu3Ga4", "space_group": "P-4m2", "property": "Bader charges", "method": {"name": "r²SCAN, with Bader's analysis of the density", "program": "our DFT code", "known_error": "In our tests on over 100 crystals, our DFT code's and VASP's mean charges of an element differed by 0.01 e in the median, and by about 0.3 e at most, in perchlorates, where our DFT code's match a calculation with all the electrons."}, "notes": ["Sites are numbered by element in the order of the structure's list, and are given only where an element's atoms differ by 0.05 e or more.", "A Bader charge is not an oxidation state: in a salt it's usually smaller, and in an alloy it also counts how the atoms share the space.", "Our own script averages the atoms' charges, and gives any maximum of the density on a bond between two like atoms of a non-metal or metalloid to those atoms.", "Electrons between the atoms, as in an electride, count as an atom's unless the density has a maximum there.", "The values leave out spin–orbit coupling."], "values": {"mean_charges_e": {"La": 1.63, "Cu": -0.31, "Au": -1.26, "Ga": 0.21}, "charges_of_unlike_sites_e": {"Au1": -1.1, "Au2": -1.34, "Ga1": 0.32, "Ga2": 0.33, "Ga3": 0.09}, "mean_basin_volumes_Å3": {"La": 22.3, "Cu": 16.8, "Au": 25.5, "Ga": 16.2}}, "structure": {"cell": {"a": 4.397, "c": 10.496}, "sites": [["La", "2g", 0, 0.5, 0.2458], ["Cu", "1a", 0, 0, 0], ["Au", "1b", 0.5, 0.5, 0], ["Au", "2g", 0, 0.5, 0.6333], ["Ga", "1c", 0.5, 0.5, 0.5], ["Ga", "1d", 0, 0, 0.5], ["Ga", "2g", 0, 0.5, 0.8762]], "relaxed_in": "r²SCAN", "starting_structure": "a calculated one from the Alexandria database"}, "ground_state": {"method": "r²SCAN", "program": "our DFT code", "energy_above_hull_meV_per_atom": 13, "magnetic_order": "none"}, "run_times": {"this_property": ["Our DFT code, r²SCAN single point with Bader charges (10 atoms, 432 k-points): 56 s on 4 vCPUs (AMD EPYC)."]}}